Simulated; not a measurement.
{"series": "Ta(CH3)Cl2* → Ta(CH3)Cl* + Cl*, on the clean faces of conductors", "what_changes": "the face", "about": "These values are gathered from the members' own records, and the series may have further members that aren't given here. A pair of members is compared in the methods that have both. The methods disagree on it if two put it in opposite orders, each by more than any stated margin, and it's otherwise too close to tell if one is within that margin. Signs are counted likewise. A percentage is null where the mean size is within the margin. Agreement between methods doesn't show that they're right.", "quantities": [{"quantity": "the reaction's energy, in eV", "methods_and_checks": ["Plane-wave PAW DFT. rev-vdW-DF2 made the structures and vibrations, from starts that learned potentials proposed, and r²SCAN+rVV10, optB88-vdW and RPBE are single points on those structures. optB88-vdW is close kin to rev-vdW-DF2, so their agreement shows little, and RPBE has no dispersion, so it binds large fragments too weakly. A star marks what is adsorbed. Each fragment is alone in its cell on a clean face, where a film that grows is crowded and rough. Energies are electronic, with no zero-point energy unless they say so. Against 9 binding energies of H, O and small molecules on Ru, Rh and Ir, derived from measurements, the mean absolute error was 0.33 eV (29% of the mean size) in rev-vdW-DF2, 0.49 (43%) in r²SCAN+rVV10, 0.33 (29%) in optB88-vdW and 0.29 (25%) in RPBE. In rev-vdW-DF2, all of them were too strong. RPBE's error is mostly that of NH₃ and two alkanes, which it binds too weakly or not at all. In rev-vdW-DF2, 7 differences between them of over 0.2 eV (0.61 on average) were 25% off, and 100% had the right sign. So rev-vdW-DF2 missed our pass mark (0.2 eV and 25%, with differences under 50% off and 85% right in sign). Trends between faces are barely tested. No measured case had a halogen, a precursor or a large ligand, or was on Mo or a compound. In all 26 whole reactions that were checked against tabulated enthalpies (of metal halides, carbonyls and RuO₄), all four methods put the way from the gaseous precursor to the film too far uphill, by a mean 1.6 to 1.9 eV a molecule (47% to 57% of the mean size). Their spread doesn't show this error, and how it's shared among the steps is unknown."], "members": [{"member": "Al₃Ta(110)", "rev-vdW-DF2": 0.23, "r²SCAN+rVV10": 0.33, "optB88-vdW": 0.18, "RPBE": -0.02}, {"member": "TaSi₂(10-12)", "note": "Ta(CH3)Cl2* moves distant atoms of the slab by up to 0.91 Å, so its energy may include a change of the face itself.", "rev-vdW-DF2": 0.0, "r²SCAN+rVV10": 0.03, "optB88-vdW": 0.06, "RPBE": -0.07}, {"member": "ε-TaN(10-11)", "rev-vdW-DF2": -0.55, "r²SCAN+rVV10": -0.51, "optB88-vdW": -0.51, "RPBE": -0.56}], "agreement": {"margin": 0.05, "all methods but RPBE": {"on_each_member's_sign": {"agree": 2, "disagree": 0, "too_close_to_tell": 1}, "on_each_pair's_order": {"agree": 3, "disagree": 0}}, "all methods": {"on_each_member's_sign": {"agree": 1, "disagree": 1, "too_close_to_tell": 1}, "on_each_pair's_order": {"agree": 2, "disagree": 0, "too_close_to_tell": 1}}, "r²SCAN+rVV10 against rev-vdW-DF2": {"on_each_member's_sign": {"agree": 2, "disagree": 0, "too_close_to_tell": 1}, "on_each_pair's_order": {"agree": 3, "disagree": 0}, "mean_difference": 0.0567, "mean_absolute_difference_as_percent_of_the_mean_size": 21.8, "mean_absolute_difference_in_changes_between_members_as_percent_of_their_mean_size": 9.0}, "optB88-vdW against rev-vdW-DF2": {"on_each_member's_sign": {"agree": 2, "disagree": 0, "too_close_to_tell": 1}, "on_each_pair's_order": {"agree": 3, "disagree": 0}, "mean_difference": 0.0167, "mean_absolute_difference_as_percent_of_the_mean_size": 19.2, "mean_absolute_difference_in_changes_between_members_as_percent_of_their_mean_size": 14.1}, "RPBE against rev-vdW-DF2": {"on_each_member's_sign": {"agree": 1, "disagree": 0, "too_close_to_tell": 2}, "on_each_pair's_order": {"agree": 2, "disagree": 0, "too_close_to_tell": 1}, "mean_difference": -0.11, "mean_absolute_difference_as_percent_of_the_mean_size": 42.3, "mean_absolute_difference_in_changes_between_members_as_percent_of_their_mean_size": 30.8}}}, {"quantity": "the barrier, as the rise from the reactants to the highest of them, the top and the products, in eV", "methods_and_checks": ["Plane-wave PAW DFT. rev-vdW-DF2 made the structures and vibrations, from starts that learned potentials proposed, and r²SCAN+rVV10, optB88-vdW and RPBE are single points on those structures. optB88-vdW is close kin to rev-vdW-DF2, so their agreement shows little, and RPBE has no dispersion, so it binds large fragments too weakly. A star marks what is adsorbed. Each fragment is alone in its cell on a clean face, where a film that grows is crowded and rough. Energies are electronic, with no zero-point energy unless they say so. Against 15 barriers of small molecules on Ru, Rh, Ir and NiAl, derived from measurements (three are those of functionals that match molecular beams, one of them RPBE), the mean absolute error was 0.41 eV (46% of the mean size) in rev-vdW-DF2, 0.50 (55%) in r²SCAN+rVV10, 0.35 (39%) in optB88-vdW and 0.16 (18%) in RPBE. On average rev-vdW-DF2 put the 7 from the gas 0.56 eV (77%) too low, the 5 splittings on the surface 0.29 eV (31%) too low and the 3 recombinations 0.28 eV (22%) too high. In rev-vdW-DF2, 29 differences between them of over 0.2 eV (0.87 on average) were 58% off, and 86% had the right sign. So rev-vdW-DF2 missed our pass mark (0.2 eV and 25%, with differences under 50% off and 85% right in sign). RPBE met it. Trends between faces are barely tested. No measured case had a halogen, a precursor or a large ligand, or was on Mo or a silicide. In all 26 whole reactions that were checked against tabulated enthalpies (of metal halides, carbonyls and RuO₄), all four methods put the way from the gaseous precursor to the film too far uphill, by a mean 1.6 to 1.9 eV a molecule (47% to 57% of the mean size). Their spread doesn't show this error, and how it's shared among the steps is unknown."], "members": [{"member": "Al₃Ta(110)", "rev-vdW-DF2": 0.51, "r²SCAN+rVV10": 0.58, "optB88-vdW": 0.48, "RPBE": 0.4}, {"member": "TaSi₂(10-12)", "note": "Ta(CH3)Cl2* moves distant atoms of the slab by up to 0.91 Å, so its energy may include a change of the face itself.", "rev-vdW-DF2": 0.47, "r²SCAN+rVV10": 0.63, "optB88-vdW": 0.48, "RPBE": 0.41}, {"member": "ε-TaN(10-11)", "rev-vdW-DF2": 0.18, "r²SCAN+rVV10": 0.26, "optB88-vdW": 0.22, "RPBE": 0.29}], "agreement": {"margin": 0.05, "all methods but RPBE": {"on_each_member's_sign": {"agree": 3, "disagree": 0}, "on_each_pair's_order": {"agree": 2, "disagree": 0, "too_close_to_tell": 1}}, "all methods": {"on_each_member's_sign": {"agree": 3, "disagree": 0}, "on_each_pair's_order": {"agree": 2, "disagree": 0, "too_close_to_tell": 1}}, "r²SCAN+rVV10 against rev-vdW-DF2": {"on_each_member's_sign": {"agree": 3, "disagree": 0}, "on_each_pair's_order": {"agree": 2, "disagree": 0, "too_close_to_tell": 1}, "mean_difference": 0.103, "mean_absolute_difference_as_percent_of_the_mean_size": 26.7, "mean_absolute_difference_in_changes_between_members_as_percent_of_their_mean_size": 27.3}, "optB88-vdW against rev-vdW-DF2": {"on_each_member's_sign": {"agree": 3, "disagree": 0}, "on_each_pair's_order": {"agree": 2, "disagree": 0, "too_close_to_tell": 1}, "mean_difference": 0.00667, "mean_absolute_difference_as_percent_of_the_mean_size": 6.9, "mean_absolute_difference_in_changes_between_members_as_percent_of_their_mean_size": 21.2}, "RPBE against rev-vdW-DF2": {"on_each_member's_sign": {"agree": 3, "disagree": 0}, "on_each_pair's_order": {"agree": 2, "disagree": 0, "too_close_to_tell": 1}, "mean_difference": -0.02, "mean_absolute_difference_as_percent_of_the_mean_size": 24.1, "mean_absolute_difference_in_changes_between_members_as_percent_of_their_mean_size": 66.7}}}]}